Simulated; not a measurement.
{"formula": "Ta3Ge", "space_group": "I-4", "property": "dilute substitutional solute", "of": {"solute": "Ag"}, "method": {"name": "r²SCAN supercell, relaxed in a fixed cell and corrected for its strain", "program": "dft", "known_error": "In pure non-magnetic metals, plain r²SCAN missed 22 measured heats of solution by 0.13 eV on average and up to 0.5, 32 changes of volume by 0.6 Å³ and up to 3.8, with transition metals' the worst, and 18 bindings with a vacancy by 0.07 eV and up to 0.2, and all three heats at saturation were 0.3 to 0.7 eV too high; no compound was checked."}, "notes": ["One atom of Ag took the place of one of Ta or Ge in a supercell of 48 atoms that repeats every 10.4 Å, and the atoms were relaxed in the fixed cell. Each of four unlike sites was calculated.", "An element's sites are numbered in the order in which the structure lists them.", "The values leave out spin–orbit coupling.", "The remaining notes are on the crystal's structure and ground state.", "A real form can lie above another if it is made at high pressure or temperature. DFT can also misrank two forms, as r²SCAN puts rutile above anatase, and hcp Co above bcc."], "structure": {"cell": {"a": 10.354, "c": 5.157}, "sites": [["Ta", "8g", 0.0152, 0.1441, 0.2404], ["Ta", "8g", 0.084, 0.5986, 0.0205], ["Ta", "8g", 0.1893, 0.7151, 0.4903], ["Ge", "8g", 0.0271, 0.2093, 0.7366]], "relaxed_in": "r²SCAN", "starting_structure": "a calculated one from the Materials Project"}, "values": {"replaces": "Ta", "site": ["Ta", "8g", 0.0152, 0.1441, 0.2404], "heat_of_solution_from_its_element_eV": 1.52, "chemical_potential_of_the_replaced_atom_for_that_heat_from_its_element_eV": -0.09, "heat_of_solution_at_saturation_eV": 1.52, "change_of_volume_Å3_per_solute_atom": 0.2}, "ground_state": {"method": "r²SCAN", "program": "dft", "energy_above_hull_meV_per_atom": 19, "magnetic_order": "none"}, "notes_on_the_results": {"notes": ["Its heat of solution on Ta1 is 1.52 eV, counted from fcc Ag (space group Fm-3m). That is for the growth of the host that favours the solute most, with a chemical potential, counted from the element at 0 K, of −0.09 eV for Ta, in equilibrium with solid Ta₂Ge from OQMD. The heat would be 1.59 eV on Ta3, 1.79 eV on Ge and 1.90 eV on Ta2, in the growth that favours each. So those differences needn't be site preferences. The Ag prefers the site of Ta1 to that of Ge by 0.55 eV where the host is grown poorest in Ta, and the site of Ta1 to that of Ge by 0.18 eV where it is poorest in Ge. None of the compounds of Ag that were calculated would form first in that growth, so the heat at saturation is the same. The higher the heat at saturation, the less dissolves.", "With the Ag on Ta1, relaxing moves the nearest atoms: 4 Ge by under 0.01 Å on average; 4 Ta by 0.01 Å outwards on average. The Ag ends 0.07 Å off the site, and as nearest neighbours has 4 Ge at 2.65 to 2.71 Å and 6 Ta at 2.90 to 3.14 Å. By the cell's stress and the host's bulk modulus, each atom of Ag would hardly change the crystal's volume, by 0.2 Å³. The Ag has next to no moment.", "On Ta3 the Ag would change the volume by −0.7 Å³, and has 3 Ge at 2.59 to 3.11 Å and 7 Ta at 2.86 to 3.10 Å. On Ge it would change the volume by +3.9 Å³, and has 9 Ta at 2.67 to 2.95 Å. On Ta2 it would change the volume by −0.3 Å³, and has 2 Ge at 2.62 to 2.74 Å and 6 Ta at 2.73 to 3.06 Å.", "No site between the atoms was calculated. Each cell was relaxed again after the Ag had been pushed 0.3 Å off its place, so that no symmetry could hold it. That gained no more than 0.02 eV. A lower form may still have been missed. Zero-point motion and the entropy of vibrations are left out.", "The remaining notes are on the crystal's structure and ground state.", "The crystal lies 19 meV per atom above another structure of this formula, one from the Materials Project in space group P4_2/n."]}, "run_times": {"this_property": ["Choice of a supercell: 2 s on 16 vCPUs (AMD EPYC).", "r²SCAN single point (16 atoms, 600 k-points): 93 s on 16 vCPUs (AMD EPYC).", "r²SCAN single point, 10 runs: from 71 s (16 atoms, 600 k-points) to 4.5 min (48 atoms, 200 k-points) on 16 vCPUs (AMD EPYC), summing to 25 min.", "r²SCAN relaxation in a fixed cell, 12 runs (48 atoms, 3×3×3 k-mesh): from 58 s (5 steps) to 89 s (6 steps) on 16 vCPUs, summing to 15 min.", "Together these used 11 vCPU-hours.", "Its runs, timed or not, include those on the perfect crystal, but not any shared ones behind its elements' energies and its competing phases."]}}